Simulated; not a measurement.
{"film": "amorphous In–Ga–Zn oxide (In:Ga:Zn = 1:3:2)", "defect": "one added H", "method": "Plane-wave PAW DFT in VASP 6.6.1, with the potentials In_d, Ga_d_GW, Zn, O and H, at 450 eV, in a periodic amorphous cell of about 72 metal atoms, made self-consistent at the one k-point (¼, ¼, ¼). Each run begins with a rough one in PBEsol, which in a charged cell gives a BRMIX warning, as it starts from neutral atoms. Every run is a single point at a structure that r²SCAN relaxed in our DFT code, in a cell that a learned potential had quenched. A defect's structure is a minimum from a search about one site. It needn't be the lowest there, nor its charge the stable one. The cell has one defect for about 100 O, and a uniform background cancels any charge. Its O are matched to the perfect film's by the least movement, which also names any vacant site, and a distance from the defect is from the nearest of that site and its H. The O K edge is the absorption of X-rays by one O's 1s electron, in the dipole approximation, as the mean of three polarisations. The cell is made self-consistent, without spin, with a whole 1s electron or half of one taken from that O and from the cell, in the meta-GGA r²SCAN or LAK. With that density held, the empty levels are found at four special k-points. A line's energy is its level, plus the cost in total energy of the whole hole in the same functional, plus one constant for each method, which puts crystalline ZnO's highest peak at 537.6 eV, the median of seven published spectra, which span 1.1 eV. Lines are Gaussians, 1 eV wide at half height, and there are no vibrations or excitations of a second electron. Everything is for 528 to 548 eV. The edge is where the cross-section first reaches 0.25 Mb, the mean energy is weighted by it, and a peak is a maximum that stands out by 3% of the highest. An initial-state shift is the depth of r²SCAN's 1s level with no hole, less the mean in the perfect cell. For that, the levels of the half of the atoms that lie furthest from the defect are aligned with the perfect cell's. The O is the hydroxyl's, or at a vacancy the one within 4 Å whose level the vacancy changes most, up or down. It's compared with the O at the same site of the perfect film. A film's spectrum would be the mean over all its O. The initial-state shifts aren't corrected for the charged defect's periodic images or background. In, Ga and Zn count as bonded to O within 2.65, 2.35 and 2.5 Å, and to H within 2.45, 2.2 and 2.25, and H to O within 1.3.", "film's_making": "The film is modelled by 8 cubic, periodic and stoichiometric cells of 168 atoms, with no surface and no hydrogen of their own. A learned potential cooled each from a melt, at 10 K/ps from 1,900 to 700 K, at no pressure. r²SCAN relaxed the cells to zero pressure, though a cube keeps a shear stress of about 1 GPa, and aged them: it put a vacancy (neutral, and +2) or a proton at each O, or a hydride beside each metal atom, relaxed, undid that and relaxed again, and kept any form that was over 0.04 eV lower with no O–O or metal–metal bond. A wider search can still find lower ones. A sputtered or ALD film isn't made so, and its structure may differ.", "known_errors": "At three sites in r²SCAN with a whole hole, a 3×3×3 mesh in place of the four k-points changed the cross-section by 1% on average, and moved the edge and peaks by at most 0.1 eV, though a faint peak can come or go. No larger cell was tried, and no second code has repeated a spectrum.", "lab_check": "Six measured peaks of crystalline β-Ga₂O₃, In₂O₃ and Mg(OH)₂ were compared with our nearest ones. On the scale that we had fixed beforehand, from the highest peaks of ZnO and MgO, r²SCAN's with a whole hole were 1.0 eV off on average, or 30% of the peaks' spacing, which misses our bar of 15%. That matched different peaks of MgO, so after seeing the spectra we set the scale here on ZnO alone. On it the miss is 0.5 eV (15%) with a whole hole in either functional, which is no fresh test. Half a hole does as well on the oxides, but gives no separate first peak in the hydroxide. The heights weren't checked, and we found no measured spectrum of a film like these or of a defect.", "series": "O K edges: added H atoms in amorphous In–Ga–Zn oxide (In:Ga:Zn = 1:3:2)", "cell": {"name": "cell 2, site 167", "atoms_with_no_defect": "In12 Ga36 Zn24 O96", "side_Å": 12.81, "film's_density_g/cm³": 5.48}, "charge": "+1", "hydrogen_is": "a hydroxyl", "atoms_within_4_Å_of_the_defect_or_described_below,_by_their_numbers_in_this_cell,_xyz_in_Å": "H 168: 0.00 0.00 0.00; O 96: 0.12 -0.03 -1.01; O 165: -0.10 0.06 1.62; Ga 28: 1.89 0.72 -1.43; O 128: 1.64 1.93 0.11; Zn 71: 0.17 -1.91 -1.69; Zn 52: -1.65 1.27 1.57; Zn 64: -1.53 0.67 -2.06; Zn 67: 1.54 0.99 1.97; Ga 24: 0.17 -1.71 2.16; O 73: 1.63 -2.10 1.09; O 137: -2.93 0.01 0.73; O 167: -1.65 2.41 -1.41; O 157: -1.34 -2.61 1.68; In 4: -0.02 3.39 -0.38; O 121: 1.69 -1.29 -2.71; O 86: -2.55 -1.00 -2.22; O 82: 3.40 -0.21 -0.97; Ga 13: -2.91 -1.70 1.38; O 132: -1.26 3.18 1.34; O 114: -0.13 -3.68 -0.95", "O": "atom 96", "is": "a hydroxyl's O", "neighbours_(and_how_many_O_each_metal_has)": "Ga at 1.97 Å (4 O), Zn at 2.00 Å (4 O), Zn at 2.08 Å (4 O); H at 1.013 Å", "from_the_defect_Å": 1.01, "in_the_perfect_film": "Ga at 1.85 Å (4 O), Zn at 1.92 Å (4 O), Zn at 1.93 Å (4 O)", "moved_from_there_Å": 0.09, "initial-state_shift_in_r²SCAN_eV": 1.22, "of_which_the_change_from_the_perfect_film_eV": 1.72, "absorption_in_the_perfect_film": {"cross-section_in_Mb_at_every_0.5_eV_from_528_eV": {"r²SCAN, whole hole": "0.00 0.00 0.00 0.00 0.00 0.02 0.05 0.14 0.29 0.44 0.64 0.88 1.07 1.10 0.96 0.83 0.75 0.75 0.75 0.67 0.53 0.48 0.50 0.47 0.43 0.46 0.52 0.54 0.55 0.58 0.59 0.60 0.57 0.45 0.34 0.32 0.32 0.32 0.32 0.35 0.35", "r²SCAN, half a hole": "0.00 0.00 0.00 0.00 0.01 0.04 0.10 0.18 0.25 0.36 0.51 0.70 0.93 1.12 1.13 0.98 0.90 0.96 0.97 0.83 0.70 0.65 0.61 0.54 0.52 0.59 0.64 0.64 0.63 0.65 0.72 0.77 0.68 0.51 0.43 0.41 0.39 0.39 0.41 0.40 0.37", "LAK, whole hole": "0.00 0.00 0.00 0.00 0.00 0.02 0.06 0.16 0.31 0.47 0.68 0.90 1.06 1.06 0.91 0.79 0.74 0.75 0.72 0.61 0.48 0.45 0.48 0.46 0.42 0.44 0.49 0.51 0.52 0.55 0.58 0.59 0.54 0.43 0.33 0.32 0.32 0.31 0.32 0.34 0.33"}, "peaks_in_eV_(and_Mb)": {"r²SCAN, whole hole": "534.3 (1.12), 543.5 (0.60)", "r²SCAN, half a hole": "534.7 (1.15), 536.8 (0.99), 543.4 (0.77)", "LAK, whole hole": "534.2 (1.08), 539.1 (0.49), 543.4 (0.59)"}, "edge_eV": {"r²SCAN, whole hole": 531.89, "r²SCAN, half a hole": 531.97, "LAK, whole hole": 531.81}, "mean_energy_eV": {"r²SCAN, whole hole": 538.69, "r²SCAN, half a hole": 539.0, "LAK, whole hole": 538.63}}, "absorption_with_the_defect": {"cross-section_in_Mb_at_every_0.5_eV_from_528_eV": {"r²SCAN, whole hole": "0.00 0.00 0.00 0.00 0.00 0.00 0.00 0.00 0.00 0.01 0.03 0.10 0.26 0.45 0.70 0.95 1.07 1.02 0.86 0.83 0.91 1.11 1.31 1.30 1.19 0.97 0.75 0.62 0.56 0.56 0.59 0.55 0.50 0.49 0.50 0.47 0.38 0.30 0.24 0.22 0.23", "r²SCAN, half a hole": "0.00 0.00 0.00 0.00 0.00 0.00 0.00 0.00 0.01 0.02 0.07 0.14 0.23 0.34 0.52 0.75 0.99 1.04 0.93 0.82 0.78 0.84 0.92 0.89 0.92 1.12 1.29 1.22 1.10 1.07 0.97 0.78 0.65 0.66 0.69 0.64 0.50 0.37 0.30 0.29 0.30", "LAK, whole hole": "0.00 0.00 0.00 0.00 0.00 0.00 0.00 0.00 0.00 0.01 0.03 0.10 0.26 0.45 0.70 0.94 1.05 1.02 0.88 0.83 0.91 1.10 1.30 1.27 1.13 0.91 0.71 0.62 0.56 0.54 0.57 0.54 0.48 0.46 0.49 0.48 0.39 0.30 0.25 0.23 0.24"}, "peaks_in_eV_(and_Mb)": {"r²SCAN, whole hole": "536.1 (1.07), 539.2 (1.33)", "r²SCAN, half a hole": "536.3 (1.05), 541.1 (1.29), 545.0 (0.69)", "LAK, whole hole": "536.1 (1.05), 539.2 (1.31)"}, "edge_eV": {"r²SCAN, whole hole": 533.97, "r²SCAN, half a hole": 534.13, "LAK, whole hole": 533.98}, "mean_energy_eV": {"r²SCAN, whole hole": 539.78, "r²SCAN, half a hole": 540.46, "LAK, whole hole": 539.77}}, "change_from_the_perfect_film_eV": {"edge": {"r²SCAN, whole hole": 2.09, "r²SCAN, half a hole": 2.16, "LAK, whole hole": 2.17}, "mean energy": {"r²SCAN, whole hole": 1.09, "r²SCAN, half a hole": 1.46, "LAK, whole hole": 1.14}}, "run_times": ["r²SCAN ground state, with core levels and field gradients, in VASP, 2 runs (168 to 169 atoms): 535 to 660 s each on 16 vCPUs (AMD EPYC).", "r²SCAN single point with a core hole, and its absorption at that density, in VASP, 2 runs (168 to 169 atoms): 1,552 to 2,148 s each on 16 vCPUs (AMD EPYC, Intel Xeon).", "r²SCAN single point with half a core hole, and its absorption at that density, in VASP, 2 runs (168 to 169 atoms): 2,229 to 2,489 s each on 16 vCPUs (AMD EPYC, Intel Xeon).", "LAK single point with a core hole, and its absorption at that density, in VASP, 2 runs (168 to 169 atoms): 1,767 to 1,964 s each on 16 vCPUs (AMD EPYC).", "LAK ground state, with core levels and field gradients, in VASP, 2 runs (168 to 169 atoms): 594 to 635 s each on 16 vCPUs (AMD EPYC, Intel Xeon)."]}